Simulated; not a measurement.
{"title": "Electromigration: the electrons' wind on dissolved V as it jumps into a vacancy of Al", "method": "Plane-wave PAW DFT, at 570 eV with a Fermi–Dirac smearing of 0.1 eV and no spin–orbit coupling, in a cell of 64 sites at the cold lattice. r²SCAN relaxed this named jump's ends, from shaken starts, and its path, by a nudged elastic band of five images, and searched its start and top for lower electronic states. Other routes through the crystal weren't searched here. On a spline through that band, and with no further relaxation, 23 images (half of them by symmetry) gave self-consistent Hamiltonians on 5×5×5 k-points, which the program projected on s, p and d orbitals on 2×2×2. The highest energy is that of a parabola through the top three. The wind is from our own script, and not from that program. It sets each Hamiltonian into the infinite crystal, solves for the scattered waves at the Fermi level (broadened by 0.06 eV) to all orders, fills them as a current would with one relaxation time for all, in both spins, and sums their work on the atom and its yielding neighbours. Between images it interpolates the Hamiltonians by a cubic, and takes more points of that wherever the force peaks. PBEsol and RPBE take the same path, scaled to each one's own volume of the crystal, and start from the same spin state. This is a jump in the bulk, whereas atoms in a thin line mostly move along its boundaries and faces.", "our tests": "From cells of 64 sites to ones of 108 or 125, r²SCAN's K changed by 1 to 11% for the own atoms of Al, Cu and Mo, by 9 µΩ·cm (over half of a value near zero) for Rh's, and by 40% for Ni in NiAl. From about 100 sites to twice as many, it changed by 7% for that jump and by 4% for one of Al in CuAl2. Twice as many images changed it by 2% or less for Mn in Cu and Nb in Al3Nb, by 3 and 12 µΩ·cm (17% and nearly all, of values near zero) for Ir in IrAl and Rh in RhSi, and by 6 to 48% for Co in Cu, Rh, Ir, W and Co2Si, whose electronic state seems to switch on the way. A band of 11 images changed it by at most 5% in five crooked jumps, and twice the broadening raised Mo's by 11%. On unrelaxed jumps in PBEsol, a rough second route through the program's own linear response gave the force at the top within about 15% in Cu and Al and 35% in Mo. The single relaxation time is untested, and matters most where electrons and holes nearly cancel.", "lab check": "This method missed its lab check. Against 14 firmly measured effective charges times resistivities, nearly all in noble or simple metals, the main method had the wrong sign in 1 (sodium, whose cold cell distorted), and erred by a factor of 1.7 on average, with a wrong sign counted as tenfold. Against 14 less certain ones it had the wrong sign in 4, and the factor was 3.3. In transition metals its sign was wrong in 3 of 4. Most measurements include the direct force, and laboratories differ severalfold. We found none for Ru, Mo, Rh, Ir, W or a compound.", "host": {"formula": "Al", "structure": "fcc", "space group": "Fm-3m (225)", "a, b and c in r²SCAN, Å": [3.995, 3.995, 3.995]}, "jump": {"sites": "from the Al site to another", "length, Å": 2.83, "in units of a, b and c": [0.0, 0.5, 0.5]}, "result": {"about": "K is the current's work over the whole jump, divided by the jump's length, the charge e and the current density. It's negative where the atom is pushed along the electrons' flow, towards the anode, and K over the metal's resistivity is the wind's part of this jump's effective charge Z*. The field's direct force isn't in it. An element's measured Z* combines all the jumps that carry it through the crystal, and a solute's also has the flow of vacancies around it.", "the wind's coefficient K, in µΩ·cm, for a current along the jump": {"r²SCAN": -817, "PBEsol": -1093, "RPBE": -959}, "K with the Fermi level 0.05 eV lower and higher, in r²SCAN": [-844, -796], "direction": "As calculated, with the current along the jump, the wind pushes it along the electrons' flow in each method, and their range is 29% of their mean. This record's doubts may reach the sign too.", "the size of its mean force at 10 MA/cm², in r²SCAN, eV/µm": 0.82, "the highest energy over the start, with no current, eV": {"r²SCAN": 1.47, "PBEsol": 1.52, "RPBE": 1.34}, "rates": {"about": "The common logarithm of (kT/h) exp(−E/kT), per second, for this jump once the vacancy is there, with the highest energy as E. The prefactor is assumed, so it may be a power of ten or two off. In our tests, larger cells changed such barriers by up to 7%, or by up to about 2.5 powers of ten at 105 °C.", "105 °C": {"r²SCAN": -6.7, "PBEsol": -7.4, "RPBE": -5.0}, "400 °C": {"r²SCAN": 2.1, "PBEsol": 1.8, "RPBE": 3.1}}}, "along the path, in r²SCAN": {"the atom's progress along the jump at each image, Å": [-0.1, -0.04, 0.04, 0.13, 0.26, 0.4, 0.57, 0.74, 0.92, 1.08, 1.25, 1.41, 1.58, 1.74, 1.91, 2.08, 2.25, 2.42, 2.57, 2.69, 2.79, 2.86, 2.93], "energy at each image, eV": [0.0, 0.01, 0.05, 0.14, 0.26, 0.44, 0.67, 0.91, 1.13, 1.31, 1.43, 1.47, 1.43, 1.31, 1.13, 0.91, 0.67, 0.44, 0.26, 0.14, 0.05, 0.01, 0.0], "K in each stretch between images, µΩ·cm (none where the atom advances under 0.08 Å, though the work there counts in the whole)": [null, null, -760, -738, -735, -724, -719, -738, -767, -810, -840, -840, -806, -770, -735, -722, -724, -732, -743, -760, null, null], "its nearest atoms in r²SCAN, Å": {"at the start": ["1 Al at 2.71", "3 Al at 2.73", "1 Al at 2.74", "2 Al at 2.76", "4 Al at 2.77"], "at the top": ["4 Al at 2.57", "3 Al at 2.94", "1 Al at 2.95"]}, "its moment at each image, μB": [1.7, 1.8, 1.8, 1.9, 2.0, 2.1, 2.2, 2.3, 2.3, 2.3, 2.3, 2.3, 2.3, 2.3, 2.3, 2.3, 2.2, 2.1, 2.0, 1.9, 1.8, 1.8, 1.7], "the whole defect's resistivity, µΩ·cm per at.%": {"by our script, with Ziman's formula, along the jump": {"at the start": 7.09, "at the middle image": 6.22}, "at the start, as a mean over directions": {"by that formula": 7.42, "by the program's own solver, in r²SCAN": 7.18}}}, "doubts": ["Some of these results are doubtful; see the notes after them."], "series": ["The electrons' wind on dissolved V in conductors for wiring", "The electrons' wind on atoms that jump 2.83 Å into a vacancy of Al"], "structures, in r²SCAN": {"crystal": {"primitive vectors, Å": [[0.0, 1.9977, 1.9977], [1.9977, 0.0, 1.9977], [1.9977, 1.9977, 0.0]], "atoms, Å": ["Al 0 0 0"], "supercell, in primitive vectors": [[4, 0, 0], [0, 4, 0], [0, 0, 4]]}, "the jump's two sites, Å": [[0.0, 0.0, 0.0], [0.0, 1.9977, 1.9977]], "the atom and its nearest at the start, from its first site": ["V 0.002 -0.075 -0.073", "Al 0.002 -1.988 -1.989", "Al 1.968 -1.971 -0.009", "Al -1.967 -1.97 -0.007", "Al 1.967 -0.008 -1.973", "Al -1.97 -0.009 -1.975", "Al -1.876 1.949 0.052", "Al 1.874 1.955 0.051", "Al 1.879 0.051 1.957", "Al -1.877 0.049 1.956", "Al -0.001 -1.966 1.95", "Al 0.002 1.949 -1.968", "Al -0.003 -4.017 0", "Al 0.002 0 -4.019", "Al -4 0.006 0.008", "Al 4.004 0.003 0.005", "Al -0.003 0.029 4", "Al 0.003 4 0.029"], "the atom and its nearest at the top, from its first site": ["V 0 0.999 0.999", "Al 2.153 1.988 0.012", "Al 2.154 0.011 1.985", "Al -2.153 0.01 1.986", "Al -2.154 1.986 0.012", "Al -0.001 1.887 -1.806", "Al 0.001 0.111 3.804", "Al -0.001 -1.808 1.89", "Al 0.001 3.806 0.108", "Al -1.979 2.014 3.93", "Al 1.979 -0.016 -1.932", "Al -1.981 3.93 2.015", "Al 1.981 -1.932 -0.017", "Al -1.983 -1.935 -0.018", "Al 1.983 3.933 2.016", "Al -1.991 -0.019 -1.94", "Al 1.991 2.017 3.938", "Al 0 3.989 3.988", "Al 0 -1.991 -1.99"]}, "notes_on_the_results": {"doubts": ["The band itself, on fewer k-points, had its top at 1.70 eV.", "The search found moments, which the wind's runs have, but the path was relaxed without them."]}, "run_times": ["r²SCAN relaxation of the perfect crystal (1 atoms): 3 s on 8 vCPUs (AMD EPYC).", "r²SCAN relaxations and nudged elastic band in the DFT code (63 atoms): 847 s on 16 vCPUs (Intel Xeon 6975P-C).", "r²SCAN single points along a jump, with their models in local orbitals, in the DFT code (63 atoms): 3,190 s on 16 vCPUs (Intel Xeon 6975P-C).", "PBEsol stresses of the perfect crystal, for its volume, in the DFT code (1 atoms): 5 s on 8 vCPUs (AMD EPYC).", "PBEsol single points along a jump, with their models in local orbitals, in the DFT code (63 atoms): 3,063 s on 16 vCPUs (AMD EPYC 9755).", "RPBE stresses of the perfect crystal, for its volume, in the DFT code (1 atoms): 6 s on 8 vCPUs (AMD EPYC).", "RPBE single points along a jump, with their models in local orbitals, in the DFT code (63 atoms): 2,370 s on 16 vCPUs (Intel Xeon 6975P-C).", "r²SCAN residual resistivity in the DFT code (63 atoms): 257 s on 16 vCPUs (AMD EPYC 9755)."]}